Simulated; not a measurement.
{"formula": "Mg5In6Sn", "space_group": "Immm", "property": "surface energy and work function", "of": {"face": "(0 0 1)", "terminations": ["Mg, with MgIn2 at 0.17 Å beneath it as cut", "MgIn2Sn, with Mg at 2.17 Å beneath it as cut"]}, "method": {"name": "r²SCAN on a slab", "program": "dft", "known_error": "In our r²SCAN tests, work functions were 0.2 eV too low on average and up to 0.7 (37 faces of 16 crystals), and five elements' mean surface energies within 21% of measurement; compounds' are untested."}, "notes": ["The surface stress is rough: in our test on one face of a metal, it went from 0.8 to 1.9 N/m with the mesh and the thickness.", "The slab's two sides differ, so its energy and stress are their means, and any pair of numbers is in the order of the terminations.", "The slab is bare and stoichiometric. A learned potential (PET-OMat) chose its cut and starting positions, from which r²SCAN relaxed it, with its middle held. A reconstruction may have been missed, and no other thickness was tried.", "The values leave out spin–orbit coupling."], "values": {"mean_surface_energy_J_per_m2": 0.56, "work_function_eV": [3.97, 4.12], "mean_tensile_surface_stress_averaged_over_directions_N_per_m": 1.6, "outer_atoms_move_out_from_slab_middle_A": [{"Mg": -0.06}, {"In": 0.09, "Mg": -0.07, "Sn": 0.0}]}, "structure": {"cell": {"a": 4.578, "b": 8.974, "c": 13.67}, "sites": [["Mg", "2a", 0, 0, 0], ["Mg", "4i", 0, 0, 0.3415], ["Mg", "4j", 0.5, 0, 0.1728], ["In", "4h", 0, 0.266, 0.5], ["In", "8l", 0, 0.2419, 0.17], ["Sn", "2d", 0.5, 0, 0.5]], "relaxed_in": "r²SCAN", "starting_structure": "a calculated one from the Alexandria database", "slab": {"atoms": 24, "thickness_A": 13.7, "surface_cell": {"a": 4.58, "b": 8.97, "gamma": 90.0}}}, "ground_state": {"method": "r²SCAN", "program": "dft", "energy_above_hull_meV_per_atom": 51, "magnetic_order": "none"}, "notes_on_the_results": {"notes": ["The cut breaks 14.6 Mg–In (3.16 to 3.22 Å), 9.7 In–In (3.26 Å), 4.9 In–Sn (3.28 Å), 4.9 Mg–Mg (3.29 Å) and 4.9 Mg–Sn (3.15 Å) bonds per nm², for the two new faces together.", "Another cut of this face gives 0.6 J/m²."]}, "run_times": {"this_property": ["The learned potential PET-OMat, first guess at the structure, which DFT may not use (12 atoms): 9 s on 4 vCPUs (AMD EPYC).", "The learned potential PET-OMat, screening and relaxations of candidate slabs, 3 runs (at most 112 atoms): from 37 s (1 face) to 5.6 min (14 faces) on 16 vCPUs, summing to 7.5 min.", "r²SCAN relaxation in a fixed cell, 5 runs (cell with vacuum): from 36 s to 2.6 min (both of those: 24 atoms, 40 k-points, 4 steps) on 16 vCPUs, summing to 7.8 min.", "r²SCAN single point, 9 runs: from 39 s (24 atoms, 84 k-points, cell with vacuum) to 3.2 min (48 atoms, 42 k-points, cell with vacuum) on 16 vCPUs, summing to 12 min.", "Together these used 7.4 vCPU-hours.", "These runs were for 5 cuts of its faces together."]}}